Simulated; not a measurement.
{"formula": "Li3PuS3", "space_group": "R-3", "property": "effective masses", "method": {"name": "r²SCAN without spin–orbit coupling or phonons, as the bare bands' conductivity masses, averaged over each edge's carriers at 300 K", "program": "The DFT code and BoltzTraP2 26.3.1"}, "notes": ["A carrier's mass is the harmonic mean over directions.", "The distance to the next band is the least at one k-point, among the states within 0.1 eV of the edge.", "The masses are averaged over magnetic domains.", "A density-of-states mass is that of one band with both spins which would hold as many carriers.", "The moments are held in their order, which a real crystal may have lost at 300 K. Another order, even of nearly the same energy, can halve or double a heavy mass.", "Values are capped at 50 mₑ. A heavier mass is only rough, and the interpolation's noise can make it far too light.", "In reality an actinide's 5f bands are much changed by spin–orbit coupling and by correlation, which are left out, so the figures for any edge that is made of them are only a rough guide.", "Coordinates of k are in the reciprocal axes of the conventional cell.", "The remaining notes are on the crystal's structure and ground state.", "A partly filled 5f shell has several states in r²SCAN, and a calculation can end in one that is up to 0.1 eV per atom above the lowest, with another gap and another ranking of the magnetic orders.", "r²SCAN puts the filled 5f levels of plutonium too high and the empty ones too low, so the real gap may be much wider than r²SCAN's.", "With spin–orbit coupling a gap in r²SCAN is usually too narrow, so it needn't be nearer the real one than the gap without.", "r²SCAN can choose the wrong magnetic order, or give one to a crystal that really has none."], "caution": "Some of these results are doubtful; see the notes after them.", "values": {"electron_mass_mₑ": 13, "electron_masses_by_direction_mₑ": {"in the ab plane": 9.4, "along c": 38}, "electron_density_of_states_mass_mₑ": 8.2, "effective_density_of_conduction_states_at_300_K_per_cm3": 5.9e+20, "conduction_bottom_at": "Γ", "distance_to_the_next_conduction_band_of_its_spin_eV": 0.0, "distance_to_the_conduction_bottom_of_the_other_spin_eV": 1.51, "hole_mass_mₑ": 19, "hole_masses_by_direction_mₑ": {"in the ab plane": 14, "along c": "over 50"}, "hole_density_of_states_mass_mₑ": 11, "effective_density_of_valence_states_at_300_K_per_cm3": 9.2e+20, "valence_top_at": "zone-boundary point k = (0, 0, 1.5)", "distance_to_the_next_valence_band_of_its_spin_eV": 0.0, "distance_to_the_valence_top_of_the_other_spin_eV": 1.66}, "structure": {"cell": {"a": 7.057, "c": 19.656}, "sites": [["Li", "18f", 0.0101, 0.3061, 0.1224], ["Pu", "6c", 0, 0, 0.3335], ["S", "18f", 0.0041, 0.3639, 0.9148]], "relaxed_in": "r²SCAN", "starting_structure": "a calculated one from the Alexandria database"}, "ground_state": {"method": "r²SCAN", "program": "dft", "energy_above_hull_meV_per_atom": 25, "magnetic_order": "ferromagnetic", "kind_of_order_is_decided_in_this_method": false}, "notes_on_the_results": {"notes": ["Spin–orbit coupling, which is left out, takes much of r²SCAN's gap, so the real masses may be far from these, and even several times lighter.", "The valence band comes within 0.02 eV of its top at Γ too.", "Holes, whose edge lies at the zone-boundary point k = (0, 0, 1.5): 13.6 mₑ in the ab plane and 88 along c, with a harmonic mean of 18.9. Their band comes within 0.02 eV of that edge at Γ, where the gap counts as direct. Their density-of-states mass, that of one band with both spins which would hold as many carriers as all their valleys do, is 11.0 mₑ. At the edge's own wavevector, the next band of its spin lies 0.17 eV lower. Among the states within 0.1 eV of the edge, that vertical distance falls to zero. The other spin's edge lies about 1.66 eV lower.", "HSE06 puts the conduction bottom at zone-boundary point k = (0, 0.5, 1), so the electrons' masses may differ from these.", "HSE06 puts the valence top at Γ, so the holes' masses may differ from these.", "The gap of these bands, 0.77 eV, is well under HSE06's, 2.37, so their edges may be other states than the real ones, or have other shapes.", "The interpolation failed our checks on a uniform k-mesh of 216 points, so these masses are from one of 616, with any finer points near the band edges.", "The remaining notes are on the crystal's structure and ground state.", "The ground state's moments on plutonium are the spins alone, without the orbital moments that spin–orbit coupling brings. The real moments on plutonium, and their order, may be quite different, or they may vanish.", "A distortion to a lower symmetry strains the crystal by up to 0.4%, which is averaged out in the structure that is given."], "on_the_method": {"known_error": "We have no test on magnets or on bands as narrow as its electrons' and holes', whose masses depend strongly on the functional, and whose real carriers often hop as small polarons."}}, "run_times": {"this_property": ["r²SCAN single point with band energies, 12 runs (14 atoms, 168 k-points, spin-polarised): from 5.2 min (bands at 320 k-points) to 11 min (bands at 383 k-points) on 16 vCPUs (Intel Xeon), summing to 97 min.", "BoltzTraP2, band interpolation and Boltzmann transport (14 atoms, 11 bands, 643 irreducible k-points): 11 s on 4 vCPUs (AMD EPYC).", "BoltzTraP2, band interpolation and Boltzmann transport (14 atoms, 11 bands, 1,842 irreducible k-points): 42 s on 32 vCPUs (AMD EPYC).", "Together these used 26 vCPU-hours."]}}